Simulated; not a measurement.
{"formula": "Tl2FePd3S6", "space_group": "P-3m1", "property": "magnetic ordering temperature, exchange couplings and magnons", "method": {"name": "r²SCAN linear response, with a classical Monte Carlo", "program": "The DFT code and UppASD 6.0.2"}, "notes": ["These values belong to the calculated collinear order, which may well not be the real one, and another order would have others.", "The spins are turned slightly, with all the electrons free to relax, and the energy is mapped on E = −Σ J e·e over pairs of unit vectors, so a positive J favours parallel spins.", "The model leaves out anisotropy, which can hold a collinear order against a small gain.", "The Curie–Weiss temperature is much rougher than an ordering temperature, and can have the wrong sign where couplings compete.", "A coupling's neighbours are the number of such pairs that an atom of its first site has, on average.", "With the same couplings, quantum spins S would have mean-field and Curie–Weiss temperatures (S + 1)/S times as large as these classical ones.", "The values leave out spin–orbit coupling.", "The remaining notes are on the crystal's structure and ground state.", "r²SCAN's large moments can open a gap in a chalcogenide or pnictide of Fe, Co or Ni that is really a metal, as FeSe is, though a real gap may also be over twice as wide.", "r²SCAN can choose the wrong magnetic order, or give one to a crystal that really has none."], "caution": "Some of these results are doubtful; see the notes after them.", "values": {"neel_temperature_K": null, "mean_field_temperature_K": null, "curie_weiss_temperature_K": -6.7, "model_keeps_the_order": false, "magnon_bandwidth_meV": null, "mean_spins_with_what_they_induce_μB": {"Fe": 1.98}, "chief_couplings": [{"pair": "Fe–Fe", "distance_Å": 6.18, "neighbours": 2, "spins": "opposed", "J_meV": -0.96}, {"pair": "Fe–Fe", "distance_Å": 6.9, "neighbours": 2, "spins": "parallel", "J_meV": 0.78}, {"pair": "Fe–Fe", "distance_Å": 6.9, "neighbours": 4, "spins": "opposed", "J_meV": -0.18}, {"pair": "Fe–Fe", "distance_Å": 9.26, "neighbours": 4, "spins": "parallel", "J_meV": -0.44}, {"pair": "Fe–Fe", "distance_Å": 9.26, "neighbours": 8, "spins": "half opposed", "J_meV": 0.11}]}, "structure": {"cell": {"a": 6.896, "c": 6.176}, "sites": [["Tl", "2d", "1/3", "2/3", 0.3868], ["Fe", "1a", 0, 0, 0], ["Pd", "3e", 0.5, 0, 0], ["S", "6i", 0.1643, 0.8357, 0.7999]], "relaxed_in": "r²SCAN", "starting_structure": "a calculated one, made by putting other elements into a structure from the Materials Project or the Crystallography Open Database and relaxing it with the learned potential PET-OMat"}, "ground_state": {"method": "r²SCAN", "program": "dft", "energy_above_hull_meV_per_atom": 32, "magnetic_order": "antiferromagnetic"}, "notes_on_the_results": {"notes": ["In this calculation it is an insulator.", "All of one atom's couplings add up to: Fe +2.69 meV. In such a sum each counts as positive where it favours this order. The model fades them out between 7 and 14 Å, and each sum is of the faded ones, though the chief couplings are given whole. Pairs that the crystal's symmetry relates have different couplings in this order, which no Heisenberg model on a rigid lattice would give. One cause may be that the order strains the cell, so that the pairs' lengths differ from those listed by up to 0.04 Å. The couplings are therefore averaged, and then add up to: Fe +1.42 meV. In the model, parallel spins lie 1.6 meV per spin above this order, with the structure held.", "Cooled in UppASD, the model ends in another collinear order, 1.0 meV per spin below this order. That gain is 58.6% of the cooled state's energy. In that state the Fe–Fe pairs at 6.90 Å that are opposed in this order have a mean cosine of +1.00, and the Fe–Fe pairs at 9.26 Å that are parallel in this order have a mean cosine of −1.00. That is for the averaged couplings. With those that were calculated, a small turn lowers this order's energy markedly, so a canted state or another order may lie lower.", "In a classical Monte Carlo (UppASD) the cooled state orders at 9.6 K, against 13 K in mean field. Since that state isn't the collinear order that was calculated, neither of its temperatures is given as a value. Couplings from small turns may not hold so far from the calculated order, so they suggest only that turning some spins would lower it.", "The response is on a k-mesh of 75 points, with a smearing of 0.05 eV.", "For Cr, Mn, Fe and Ni, r²SCAN's couplings are usually too strong (judging by Alaei et al., arXiv:2504.15764). Classical spins order too low, which partly hides that in the temperature.", "The remaining notes are on the crystal's structure and ground state.", "In its magnetic order, a distortion strains the crystal by up to 0.6%, which is averaged out in the structure that is given."]}, "run_times": {"this_property": ["r²SCAN single point (24 atoms, 36 k-points, spin-polarised, light settings): 29 s on 16 vCPUs (Intel Xeon).", "r²SCAN single point with exchange couplings (24 atoms, 75 k-points, spin-polarised): 8.8 min on 16 vCPUs (Intel Xeon).", "UppASD, classical Heisenberg Monte Carlo temperature scan with the model's ground state (2 spins and 46 couplings per cell, supercells of some thousands of spins): 1.7 min on 2 vCPUs (AMD EPYC).", "Together these used 2.5 vCPU-hours."]}}